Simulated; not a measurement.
{"formula": "Fe3Rh", "space_group": "P4/mmm", "property": "magnetocrystalline anisotropy and orbital moments", "method": {"name": "r²SCAN with spin–orbit coupling, in the projected form, by second variation, summed by tetrahedra", "program": "dft", "known_error": "On 20 ferromagnetic metals in our tests, given their measured structures and orders, it had the measured easy direction for 16 and the anisotropy constant within a factor of two for 10, but another order can reverse its sign. r²SCAN has no unique form for spins that can tilt. On 60 random magnets with small cells, in the DFT code but with smearing, older PAW data and coarser k-meshes, the spin–orbit part in its multicollinear form, which we trust less, differed from the projected form's by a median of 21%, and had the other sign for 6. In the projected form, second variation came within 10% of self-consistent runs for 56 of the 58 of those that had both."}, "notes": ["The anisotropy is for 0 K, and includes the dipolar energy. We haven't tested the orbital moments against measurements.", "An element's sites are numbered as they come in the structure.", "The remaining notes are on the crystal's structure and ground state.", "r²SCAN can give a metal moments that are too large, or that the real one lacks, and can choose the wrong order."], "caution": "Some of these results are doubtful; see the notes after them.", "values": {"anisotropy_constant_MJ_per_m3": -0.049, "anisotropy_energy_meV_per_magnetic_atom": -0.0052, "easy_plane_at_right_angles_to": "c", "direction_is_clear_of_the_k_point_error": true, "field_that_turns_it_out_of_the_plane_T": 0.056, "spin_magnetisation_T": 2.23, "orbital_moments_μB": {"spins along c": {"Fe1": 0.055, "Fe2": 0.056, "Rh": 0.061}, "spins along a": {"Fe1": 0.053, "Fe2": 0.059, "Rh": 0.061}}}, "measured": ["Measured on Fe0.75Rh0.25 (alloy): saturation moment per atom 2.39 μB (0 K)."], "structure": {"cell": {"a": 2.921, "c": 5.891}, "sites": [["Fe", "1a", 0, 0, 0], ["Fe", "2h", 0.5, 0.5, 0.2404], ["Rh", "1b", 0, 0, 0.5]], "relaxed_in": "r²SCAN", "starting_structure": "a calculated one from the Alexandria database"}, "ground_state": {"method": "r²SCAN", "program": "dft", "energy_above_hull_meV_per_atom": 0, "magnetic_order": "ferromagnetic"}, "notes_on_the_results": {"notes": ["Spin–orbit coupling is added to the collinear state by second variation. In r²SCAN the spin moments within atomic spheres are Fe1 2.81, Fe2 3.15, Rh 0.97 μB. The magnetic atoms are taken to be those of Fe1 and Fe2.", "The spins lie in the plane at right angles to c. Along c they cost 0.0052 meV per magnetic atom more, so K = −0.049 MJ/m³, to within about 0.021 from the k-points and how they are summed.", "In meV per magnetic atom, the energy along a less that along c is made of +0.0056 from spin–orbit coupling in second variation with smearing, +0.0011 from removing the smearing and −0.0119 from the dipolar fields between the atoms (without a sample's shape). Half the change in each element's spin–orbit energy is Fe −0.0150, Rh +0.0206. That splits what two elements cause together equally between them, and would add up to the first part if second order were exact.", "Orbital moments are means over a site's atoms, projected on orthogonalised (Löwdin) atomic orbitals, in second variation, and positive where parallel to the atom's spin.", "As a magnet it has no easy axis, and so no magnetic hardness.", "The elements' parts nearly cancel, so second variation may be far off a self-consistent result.", "The dipolar part is summed over the spin density of the run without spin–orbit coupling. It leaves out each atom's field on itself, taking an atom to be all the points that lie nearest to it. With touching spheres as the atoms, it would be −0.0116 meV per magnetic atom, in place of −0.0119.", "In its projected form, r²SCAN sees the spin density only along the direction that is being tested, so a tilt of the spins away from that direction has no exchange field.", "The finest k-mesh has 9,464 points. The directions' energies are summed on it by tetrahedra, which have no smearing but converge more slowly with the k-mesh. The density, the spin and orbital moments and the elements' shares have a Gaussian smearing of 0.1 eV. The PAW data and the cutoff, of 561 eV, are the defaults of the DFT code.", "The remaining notes are on the crystal's structure and ground state.", "The ground state leaves out spin–orbit coupling, which is strong on Rh, and can change or remove the moments, and with them the order and any gap."]}, "run_times": {"this_property": ["r²SCAN single point (4 atoms, 1,183 k-points, spin-polarised): 10 s on 4 vCPUs (Intel Xeon).", "NumPy and SciPy, dipolar sum over the spin density: 1 s on 4 vCPUs (Intel Xeon).", "r²SCAN single point with force-theorem magnetic anisotropy, continued from the converged state (4 atoms, 1,183 k-points, 9,464-point k-mesh for the non-self-consistent bands, spin-polarised): 99 s on 4 vCPUs (Intel Xeon).", "Together these used 7.3 vCPU-minutes."]}}